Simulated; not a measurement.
{"formula": "Zn4P6N12S", "space_group": "I-43m", "property": "point defect", "of": {"defect": "O on N's site"}, "method": {"name": "r²SCAN supercell at one k-point, searched from several starting structures in PBEsol, relaxed in VASP, given its energies by single points in our DFT code, corrected for its size, and set against HSE06's band edges", "program": "VASP 6.6.1 for the supercells' structures, with our DFT code for their energies, our DFT code for the band edges and the permittivity, and pydefect 0.10.1 for the correction", "known_error": "Twenty donors' levels were 0.15 eV from measured ones on average, but the seven deeper than 0.1 eV were 0.4 off and the worst 1.4; formation energies were 0.5 eV off for Schottky and Frenkel pairs, nearly all in halides, and a like calculation of neutral oxygen vacancies was 0.8 eV off. All those tests but the oxygen vacancies' had VASP's energies for the supercells, and not our DFT code's. The cells weren't relaxed again in our DFT code, which would usually change the energies only slightly."}, "notes": ["Charges from +1 to −1 were calculated, in a supercell of 92 atoms whose images lie 11.6 Å apart. There, at one mean-value k-point, away from Γ, VASP relaxed eleven defect structures with PBEsol, and then, with r²SCAN, the best at each charge that the defect held. A relaxation stops, often at its first step in the second functional, once it is predicted to gain under 4 meV more in the first or 8 meV in the second, and that gain is counted. One that runs out of steps may have up to 50 meV left. The size correction (after Kumagai and Oba) uses a static permittivity of 8.1.", "The remaining notes are on the crystal's structure and ground state.", "The gap in r²SCAN is typically 20 to 30% too narrow, by our tests."], "caution": "Some of these results are doubtful; see the notes after them.", "structure": {"cell": {"a": 8.176}, "sites": [["Zn", "8c", 0.1658, 0.1658, 0.1658], ["P", "12d", 0.25, 0.5, 0], ["N", "24g", 0.1401, 0.1401, 0.41], ["S", "2a", 0, 0, 0]], "relaxed_in": "r²SCAN", "starting_structure": "a calculated one from the Materials Project"}, "values": {"host_band_gap_eV": 5.83, "stable_charges": [1, -1], "transition_levels": [{"charges": "+1/-1", "above_valence_band_eV": 4.05, "below_conduction_band_eV": 1.77}], "formation_energy_with_fermi_level_at_valence_band_top_eV": {"+1": -1.83, "0": 2.79, "-1": 6.27}, "formation_energy_with_fermi_level_in_mid_gap_eV": 1.08, "growth_for_these_energies": {"chemical_potentials_from_elements_at_0_K_eV": {"O": -3.16, "N": -0.91}, "in_equilibrium_with": ["solid ZnS from the Materials Project", "solid ZnP₂ from the Materials Project", "solid ZnP₂O₆ from the Materials Project"]}}, "ground_state": {"method": "r²SCAN", "program": "our DFT code", "energy_above_hull_meV_per_atom": 0, "magnetic_order": "none"}, "notes_on_the_results": {"notes": ["Aligned by the mean electrostatic potential, HSE06's valence-band top lies 0.68 eV below r²SCAN's, and its conduction-band bottom 0.34 eV above r²SCAN's, whose gap is 4.81 eV with the supercell's settings. Unless it is said below, a deep level stays put while those edges move, so its depth changes by that edge's shift.", "The formation energies and levels are from single points in our DFT code with r²SCAN, at the same k-point, on the structures that VASP relaxed: the perfect cell's and the defect's at charges of +1, 0 and −1. The elements' energies are our DFT code's too, as the chemical potentials are. The structures, the spins and the orbitals that decide which states count are VASP's. So are r²SCAN's own gap and band edges above.", "The level (+1/−1) takes more than one electron at once (negative U), and there the charge 0 lies 0.57 eV higher.", "At a charge of +1, it has 2 P at 1.66 Å, where N had 2 P at 1.63 Å and 1 Zn at 2.02 Å (of which 1 Zn is now 2.37 Å away). At a charge of −1, it has 1 P at 1.51 Å and 1 Zn at 1.95 Å, where N had 2 P at 1.63 Å and 1 Zn at 2.02 Å (of which 1 P is now 2.93 Å away), and one P atom has moved 1.1 Å away from the defect's site.", "By these energies the crystal can't form from N₂ at 1000 K and 1 bar (−1.03 eV for N), so the growth that needs the least of that gas is taken, whether or not it is the best.", "With the Fermi level less than 1.83 eV above the valence-band top its energy is below zero, so it would form until it had pushed the Fermi level back.", "Only the nearest neighbours are listed, so longer bonds may be left out. HSE06 often makes so wide a gap too narrow, by a few tenths of an eV or, in the widest, by over 2 eV, so levels may lie further from one edge or both than is given, and one just inside the true gap may be missed. The edges' error also passes into the formation energies of charged states, and of those with a shallow or localised carrier."]}, "run_times": {"this_property": ["Our DFT code, r²SCAN single point (23 atoms, 32 k-points): 10 s on 4 vCPUs (AMD EPYC).", "Our DFT code, HSE06 single point with band energies (23 atoms, 3×3×3 k-mesh, bands at 4 k-points): 62 s on 16 vCPUs (AMD EPYC).", "Our DFT code, r²SCAN single point with band energies (23 atoms, 4×4×4 k-mesh, bands at 4 k-points): 13 s on 4 vCPUs (AMD EPYC).", "Our DFT code, r²SCAN DFPT Γ-point phonons, permittivity and Born charges with their ground state (23 atoms, 32 k-points, further k-points of its own for the field's response): 43 s on 16 vCPUs (AMD EPYC).", "pydefect, finite-size charge corrections, 10 runs: 2 s each on 4 vCPUs (Intel Xeon), summing to 20 s.", "Our DFT code, r²SCAN single point, 4 runs (92 atoms, 1 k-point): from 46 s to 1.8 min (spin-polarised) on 4 vCPUs (Intel Xeon), summing to 4.3 min.", "Its runs, timed or not, include those on the perfect crystal, and any on an element, but not those behind its hull of competing phases."]}}